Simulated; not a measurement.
{"material": "amorphous Al₆₄B₂₀Ti₁₆ oxide", "family": "silicate glasses and oxynitrides", "design": {"base": "Al", "second": "Ti", "second_percent": 16, "third": "B", "third_percent": 20, "fourth": null, "fourth_percent": 0, "nitrogen": 0}, "nominal_atomic_percent": {"Al": 24.81, "B": 7.75, "O": 61.24, "Ti": 6.2}, "method": "One cell of this glass, which learned potentials quenched from the melt and DFT then relaxed. One cell's values scatter about the glass's. Springs kept the hot anions from pairing. So fast a quench leaves more disorder than a real glass has, and the composition may really crystallise or unmix. VASP then calculated the cells in r²SCAN+rVV10 at one k-point, without spin. A cell counts as relaxed if no force is over 0.15 eV/Å. A learned potential proposes how the ions follow a strain or a field, and directions in which it slides are pinned. That can leave one cell's modulus a fifth too high. The moduli are Voigt's averages, an upper bound. Neighbours are counted within 1.32 times the cation's usual distance to its three nearest anions, and their means are over the cations. The mean bond length averages each kind of bond's median. The formation energy is from the elements' crystals and molecules, whose runs had their own cutoff and k-meshes, with no correction. The electrons' responses are plain r²SCAN's. The spectrum is of independent electrons on a finer mesh, with the empty bands raised by HSE06's shift. Tauc's line is fitted where α is 30,000 to 200,000 per cm, and no gap is given where it ends well below the cells' lowest transitions. The index is at 633 nm, from ε∞ in a finite field, with that spectrum's dispersion.", "check_against_measurements": {"summary": "Against measurements on dense films and bulk glasses of oxides and oxynitrides, this method's mean error, and its root-mean-square error in a change, were: density 1% low and 5% (45 cases); Young's modulus 18% low and 21% (29 cases); index 1% high and 3% (34 cases); dielectric constant κ 3% low and 37% (76 cases); Tauc gap 13% low and 23% (31 cases, and 1 with no value). Over amorphous materials of all sorts, they were 1% high and 2% for 50 bond lengths, and 1% high and 13% for 53 coordination numbers. No formation energy or thermal conductivity was compared.", "properties": {"density": {"bar": "met", "least_change_taken_as_resolved": "12%"}, "Young's modulus": {"bar": "missed, with an error in a change of 21% (23% among films), against a bar of 11% and 64% for predicting no change", "least_change_taken_as_resolved": "26%"}, "refractive index": {"bar": "missed, with an error in a change of 4.1% among films, against a bar of 3.5% and 19% for predicting no change", "least_change_taken_as_resolved": "7%"}, "dielectric constant κ": {"bar": "missed, with an error in a change of 37% (45% among films), against a bar of 15% and 90% for predicting no change", "least_change_taken_as_resolved": "57%"}, "Tauc gap": {"bar": "missed, with an error in a change of 23%, against a bar of 9% and 39% for predicting no change", "least_change_taken_as_resolved": "26%"}, "mean bond length": {"bar": "missed, with an error in a change of 2.7% among films, against a bar of 2% and 22% for predicting no change", "least_change_taken_as_resolved": "4%"}, "mean coordination number": {"bar": "missed, with an error in a change of 13% (15% among films), against a bar of 10% and 69% for predicting no change", "least_change_taken_as_resolved": "17%"}}}, "atoms_in_the_cell": {"Al": 24, "B": 8, "O": 60, "Ti": 6}, "density_g_per_cm3": 3.176, "youngs_modulus_gpa": 140.56, "mean_coordination": 4.526, "mean_bond_length_angstrom": 1.774, "formation_energy_ev_per_atom": -3.083, "static_dielectric_constant": 9.917, "refractive_index": 1.783, "tauc_gap_ev": 4.375, "bulk_modulus_gpa": 110.034, "shear_modulus_gpa": 54.604, "electronic_dielectric_constant": 3.1, "hse06_gap_between_levels_at_gamma_ev": 4.195, "failures": [], "structure_from_the_learned_potential": {"cubic_cell_side_angstrom": 10.117, "positions_angstrom": {"Al": [[9.076, 6.493, 0.069], [10.008, 4.046, 8.909], [4.405, 7.933, 0.195], [3.91, 1.298, 2.306], [0.307, 6.727, 7.33], [1.853, 8.809, 1.782], [1.538, 4.814, 6.09], [5.798, 3.595, 8.531], [5.415, 5.173, 5.058], [0.586, 2.304, 6.459], [2.807, 4.448, 3.033], [6.04, 2.456, 5.608], [5.083, 5.256, 1.806], [4.228, 8.041, 5.287], [6.893, 7.353, 2.215], [7.577, 4.449, 3.313], [10.034, 4.022, 1.946], [6.092, 10.104, 3.746], [3.485, 6.99, 7.477], [1.487, 1.564, 3.622], [9.043, 8.707, 2.8], [2.901, 0.275, 6.804], [8.789, 1.079, 4.958], [7.473, 6.262, 7.849]], "B": [[3.666, 2.796, 6.137], [8.369, 0.32, 10.001], [9.212, 1.626, 2.239], [3.03, 9.791, 3.999], [3.618, 0.5, 9.993], [9.212, 8.777, 6.693], [6.874, 8.466, 9.414], [8.058, 2.565, 7.524]], "O": [[4.16, 9.665, 0.675], [9.217, 0.446, 3.123], [8.354, 2.79, 2.628], [0.231, 8.449, 7.358], [8.125, 7.856, 6.857], [3.113, 8.396, 4.043], [9.347, 4.69, 0.466], [2.294, 0.392, 4.98], [1.181, 9.738, 0.455], [3.079, 0.388, 8.755], [1.071, 2.443, 9.519], [8.907, 7.576, 4.203], [4.002, 3.48, 8.482], [0.069, 6.065, 5.676], [4.668, 3.691, 5.84], [0.625, 8.04, 2.793], [0.41, 2.246, 2.147], [6.555, 4.29, 1.815], [1.635, 4.729, 9.389], [9.254, 5.808, 8.33], [5.504, 6.907, 1.272], [9.275, 5.014, 3.268], [5.612, 8.313, 9.021], [8.463, 1.259, 0.952], [8.522, 7.333, 1.582], [4.364, 6.422, 5.967], [8.5, 3.125, 8.637], [4.191, 1.543, 6.359], [9.039, 9.68, 5.739], [0.436, 3.899, 7.166], [3.47, 6.866, 9.212], [6.769, 6.216, 3.605], [2.973, 7.515, 1.386], [2.337, 0.178, 2.692], [6.329, 5.199, 8.588], [6.066, 2.518, 9.885], [0.632, 7.086, 10.106], [4.36, 0.29, 3.771], [5.741, 1.455, 2.304], [8.836, 2.018, 6.558], [1.882, 5.19, 4.39], [7.134, 8.994, 2.821], [7.287, 9.622, 10.062], [1.398, 5.097, 2.027], [1.983, 6.153, 7.184], [1.266, 0.899, 7.249], [2.366, 3.139, 6.037], [6.678, 3.828, 4.644], [3.647, 4.535, 1.042], [4.417, 5.118, 3.449], [3.499, 8.679, 6.784], [6.947, 1.139, 4.794], [9.227, 0.355, 8.986], [7.739, 7.396, 9.304], [6.861, 5.965, 6.113], [0.221, 2.065, 4.743], [6.671, 2.613, 7.261], [5.874, 8.619, 4.976], [2.897, 2.647, 3.14], [3.465, 1.716, 0.592]], "Ti": [[2.07, 6.179, 0.375], [6.85, 2.437, 1.291], [0.948, 0.653, 9.135], [7.346, 7.448, 5.152], [2.866, 3.369, 9.786], [0.34, 6.335, 3.872]]}}, "structure_relaxed_by_dft": {"cubic_cell_side_angstrom": 10.118, "positions_angstrom": {"Al": [[9.074, 6.493, 0.074], [10.004, 4.047, 8.914], [4.415, 7.922, 0.192], [3.918, 1.31, 2.304], [0.31, 6.736, 7.348], [1.861, 8.808, 1.786], [1.53, 4.82, 6.097], [5.791, 3.601, 8.527], [5.41, 5.174, 5.054], [0.588, 2.309, 6.462], [2.803, 4.449, 3.036], [6.039, 2.458, 5.609], [5.082, 5.257, 1.806], [4.23, 8.038, 5.285], [6.896, 7.355, 2.222], [7.58, 4.449, 3.318], [10.027, 4.026, 1.952], [6.094, 10.111, 3.753], [3.487, 6.988, 7.476], [1.489, 1.563, 3.615], [9.049, 8.71, 2.811], [2.904, 0.27, 6.805], [8.789, 1.082, 4.961], [7.479, 6.266, 7.842]], "B": [[3.661, 2.801, 6.143], [8.372, 0.328, 9.995], [9.217, 1.626, 2.236], [3.031, 9.786, 3.993], [3.624, 0.491, 9.989], [9.203, 8.778, 6.694], [6.877, 8.466, 9.408], [8.063, 2.56, 7.534]], "O": [[4.161, 9.65, 0.67], [9.222, 0.444, 3.126], [8.362, 2.805, 2.625], [0.229, 8.462, 7.359], [8.126, 7.838, 6.866], [3.119, 8.385, 4.03], [9.34, 4.695, 0.472], [2.295, 0.382, 4.98], [1.196, 9.733, 0.45], [3.085, 0.385, 8.746], [1.067, 2.435, 9.516], [8.911, 7.571, 4.211], [3.994, 3.486, 8.476], [0.076, 6.08, 5.685], [4.667, 3.697, 5.845], [0.631, 8.036, 2.797], [0.418, 2.254, 2.15], [6.558, 4.297, 1.821], [1.63, 4.72, 9.395], [9.258, 5.805, 8.335], [5.51, 6.905, 1.275], [9.276, 5.023, 3.278], [5.612, 8.31, 9.01], [8.472, 1.26, 0.953], [8.526, 7.339, 1.588], [4.362, 6.42, 5.966], [8.509, 3.103, 8.659], [4.19, 1.544, 6.362], [9.001, 9.669, 5.726], [0.425, 3.903, 7.17], [3.477, 6.855, 9.213], [6.765, 6.219, 3.612], [2.976, 7.508, 1.384], [2.337, 0.18, 2.689], [6.325, 5.206, 8.574], [6.053, 2.536, 9.888], [0.632, 7.086, 10.097], [4.365, 0.288, 3.757], [5.752, 1.462, 2.296], [8.842, 2.009, 6.564], [1.875, 5.18, 4.395], [7.137, 8.99, 2.843], [7.294, 9.624, 10.056], [1.397, 5.092, 2.026], [1.981, 6.152, 7.197], [1.274, 0.906, 7.246], [2.358, 3.147, 6.049], [6.674, 3.83, 4.644], [3.649, 4.533, 1.038], [4.409, 5.124, 3.446], [3.489, 8.672, 6.779], [6.952, 1.151, 4.79], [9.232, 0.363, 8.977], [7.745, 7.393, 9.309], [6.865, 5.974, 6.105], [0.227, 2.059, 4.745], [6.672, 2.622, 7.264], [5.87, 8.635, 4.993], [2.902, 2.65, 3.142], [3.469, 1.711, 0.588]], "Ti": [[2.071, 6.184, 0.371], [6.86, 2.447, 1.284], [0.954, 0.644, 9.125], [7.345, 7.463, 5.15], [2.861, 3.368, 9.788], [0.346, 6.344, 3.883]]}}, "run_times": ["melt and quench on the learned potential PET-MAD-S 1.6 (with VASP's single points, to correct its pressure), 6 runs (98 atoms): 6,697 to 7,111 s each on 4 vCPUs (AMD EPYC).", "r²SCAN+rVV10 relaxation in VASP, 6 runs (98 atoms): 319 to 469 s each on 16 vCPUs (AMD EPYC).", "r²SCAN response to a field in VASP, 4 runs (98 atoms): 936 to 1,199 s each on 16 vCPUs (AMD EPYC, Intel Xeon).", "r²SCAN+rVV10 force constants in VASP, 4 runs (98 atoms): 413 to 609 s each on 16 vCPUs (AMD EPYC, Intel Xeon).", "r²SCAN+rVV10 elastic constants in VASP, 6 runs (98 atoms): 689 to 1,585 s each on 16 vCPUs (AMD EPYC, Intel Xeon).", "HSE06 levels in VASP, 4 runs (98 atoms): 119 to 144 s each on 16 vCPUs (AMD EPYC).", "r²SCAN optical spectrum in VASP, 4 runs (98 atoms): 456 to 688 s each on 16 vCPUs (AMD EPYC, Intel Xeon)."]}